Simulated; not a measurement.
{"material": "amorphous Nb₀.₆Ga₀.₄O₂.₁ on GaN", "family": "amorphous insulators on GaN and silicon carbide", "design": {"channel": "GaN", "host": "Nb", "guest": "Ga", "share": 0.4, "nitrogen": 0}, "what": "one periodic stack of amorphous Nb₀.₆Ga₀.₄O₂.₁ and GaN(0001), with two interfaces", "formula": "Ga134Nb22H18N120O85", "method": "Quenched from the melt with the learned potential PET-MAD, and partly relaxed in r²SCAN with the channel's inner planes held. The barriers use this stack's line-up, HSE06 edges for the channel, and dielectric-dependent PBE0 edges for the vibrating glass. The channel is two mirrored halves, whose backs are capped with hydrogen and face each other across a gap.", "check_against_measurements": {"summary": "Barriers for holes were compared with 18 photoemission values from three groups, mostly of simple oxides on GaN. A change of insulator within one group's values was 0.63 eV off, against 1.03 eV for predicting no change, but among the metal oxides alone it was hardly better than predicting no change. Barriers for electrons failed the same check (1.6 eV off, no better than no change), and oxynitrides, the interface's own dipole and the other properties are unchecked.", "properties": {"barrier for holes": {"bar": "missed, with an error in a change of 0.63 eV, where 0.5 was allowed and predicting no change gives 1.03", "least_change_taken_as_resolved": "0.65 eV"}}, "failed": {"barrier for electrons": "an error in a change of 1.63 eV, against a bar of 0.50 and 1.60 for predicting no change"}}, "known_limit": "Against 12 measured cases on GaN and SiC, ten of this method's conduction edges were within about 0.8 eV, as often high as low. MgO's was about 3 eV too low, and that of an oxide of Al and Ti 1.5 eV too high. So a change in the barrier for electrons between insulators was no better than predicting none.", "caveats": ["By our own rule, a cell is partly crystallised if its cations' strongest Bragg peak is over half a perfect crystal's. Glassy ones have 0.15 to 0.4 of it, and some lie between.", "The hybrid's gaps of these glasses can miss those of real films by about 2 eV either way. Silica's is 9.9 eV against a measured 8.9 (Afanas'ev and Stesmans, 2000), and MgO's barriers on GaN are 2.3 eV for holes and 0.1 for electrons, against a measured 1.2 and 2.8 (Supardan and colleagues, 2019)."], "quench_ps": 13.8, "partly_crystallised": false, "strongest_bragg_peak_of_the_cations": 0.268, "barriers_ev": {"electrons": 0.606, "holes": 1.793}, "r2scan_gap_at_one_k_point_ev": 2.143, "largest_force_left_ev_angstrom": 0.084, "structure_from_learned_potential": {"lattice_angstrom": [[9.567, 5.524, 0.0], [-9.567, 5.524, 0.0], [0.0, 0.0, 52.339]], "sites_fractional": [["Ga", 0.0031, 0.5055, 0.5347], ["Ga", 0.165, 0.8338, 0.5364], ["Ga", 0.0017, 0.0024, 0.5353], ["Ga", 0.1694, 0.3364, 0.5361], ["Ga", 0.3345, 0.6706, 0.5359], ["Ga", 0.3314, 0.1676, 0.536], ["Ga", 0.4996, 0.5038, 0.5376], ["Ga", 0.6658, 0.8342, 0.5359], ["Ga", 0.4973, 0.9994, 0.5344], ["Ga", 0.6685, 0.3345, 0.5363], ["Ga", 0.8342, 0.6689, 0.534], ["Ga", 0.8329, 0.1648, 0.5359], ["N", 0.1697, 0.6716, 0.5231], ["N", 0.3307, 0.0011, 0.5234], ["N", 0.1668, 0.1695, 0.5234], ["N", 0.3343, 0.5034, 0.5238], ["N", 0.5008, 0.8349, 0.5231], ["N", 0.4998, 0.3359, 0.525], ["N", 0.6659, 0.6671, 0.5238], ["N", 0.8335, 0.9988, 0.5234], ["N", 0.6665, 0.1663, 0.524], ["N", 0.8345, 0.5018, 0.5231], ["N", 0.001, 0.8352, 0.5232], ["N", 0.0002, 0.3351, 0.5247], ["Ga", 0.1677, 0.668, 0.4863], ["Ga", 0.3324, 0.9999, 0.4864], ["Ga", 0.1668, 0.1671, 0.4864], ["Ga", 0.3338, 0.5006, 0.4867], ["Ga", 0.5001, 0.8331, 0.4862], ["Ga", 0.4999, 0.3341, 0.4872], ["Ga", 0.6659, 0.6665, 0.4866], ["Ga", 0.8332, 0.9994, 0.4864], ["Ga", 0.6668, 0.1667, 0.4866], ["Ga", 0.8334, 0.5, 0.4862], ["Ga", 0.0007, 0.8338, 0.4862], ["Ga", 0.0003, 0.3334, 0.4868], ["N", 0.0, 0.5, 0.4742], ["N", 0.1667, 0.8333, 0.4742], ["N", 0.0, 0.0, 0.4742], ["N", 0.1667, 0.3333, 0.4742], ["N", 0.3333, 0.6667, 0.4742], ["N", 0.3333, 0.1667, 0.4742], ["N", 0.5, 0.5, 0.4742], ["N", 0.6667, 0.8333, 0.4742], ["N", 0.5, 0.0, 0.4742], ["N", 0.6667, 0.3333, 0.4742], ["N", 0.8333, 0.6667, 0.4742], ["N", 0.8333, 0.1667, 0.4742], ["Ga", 0.0, 0.5, 0.4368], ["Ga", 0.1667, 0.8333, 0.4368], ["Ga", 0.0, 0.0, 0.4368], ["Ga", 0.1667, 0.3333, 0.4368], ["Ga", 0.3333, 0.6667, 0.4368], ["Ga", 0.3333, 0.1667, 0.4368], ["Ga", 0.5, 0.5, 0.4368], ["Ga", 0.6667, 0.8333, 0.4368], ["Ga", 0.5, 0.0, 0.4368], ["Ga", 0.6667, 0.3333, 0.4368], ["Ga", 0.8333, 0.6667, 0.4368], ["Ga", 0.8333, 0.1667, 0.4368], ["N", 0.1667, 0.6667, 0.4246], ["N", 0.3333, 1.0, 0.4246], ["N", 0.1667, 0.1667, 0.4246], ["N", 0.3333, 0.5, 0.4246], ["N", 0.5, 0.8333, 0.4246], ["N", 0.5, 0.3333, 0.4246], ["N", 0.6667, 0.6667, 0.4246], ["N", 0.8333, 1.0, 0.4246], ["N", 0.6667, 0.1667, 0.4246], ["N", 0.8333, 0.5, 0.4246], ["N", 0.0, 0.8333, 0.4246], ["N", 1.0, 0.3333, 0.4246], ["Ga", 0.1667, 0.6667, 0.3872], ["Ga", 0.3333, 1.0, 0.3872], ["Ga", 0.1667, 0.1667, 0.3872], ["Ga", 0.3333, 0.5, 0.3872], ["Ga", 0.5, 0.8333, 0.3872], ["Ga", 0.5, 0.3333, 0.3872], ["Ga", 0.6667, 0.6667, 0.3872], ["Ga", 0.8333, 1.0, 0.3872], ["Ga", 0.6667, 0.1667, 0.3872], ["Ga", 0.8333, 0.5, 0.3872], ["Ga", 0.0, 0.8333, 0.3872], ["Ga", 1.0, 0.3333, 0.3872], ["N", 0.0, 0.5, 0.375], ["N", 0.1667, 0.8333, 0.375], ["N", 0.0, 0.0, 0.375], ["N", 0.1667, 0.3333, 0.375], ["N", 0.3333, 0.6667, 0.375], ["N", 0.3333, 0.1667, 0.375], ["N", 0.5, 0.5, 0.375], ["N", 0.6667, 0.8333, 0.375], ["N", 0.5, 0.0, 0.375], ["N", 0.6667, 0.3333, 0.375], ["N", 0.8333, 0.6667, 0.375], ["N", 0.8333, 0.1667, 0.375], ["Ga", 0.0, 0.5, 0.3376], ["Ga", 0.1667, 0.8333, 0.3376], ["Ga", 0.0, 0.0, 0.3376], ["Ga", 0.1667, 0.3333, 0.3376], ["Ga", 0.3333, 0.6667, 0.3376], ["Ga", 0.3333, 0.1667, 0.3376], ["Ga", 0.5, 0.5, 0.3376], ["Ga", 0.6667, 0.8333, 0.3376], ["Ga", 0.5, 0.0, 0.3376], ["Ga", 0.6667, 0.3333, 0.3376], ["Ga", 0.8333, 0.6667, 0.3376], ["Ga", 0.8333, 0.1667, 0.3376], ["N", 0.1667, 0.6667, 0.3254], ["N", 0.3333, 1.0, 0.3254], ["N", 0.1667, 0.1667, 0.3254], ["N", 0.3333, 0.5, 0.3254], ["N", 0.5, 0.8333, 0.3254], ["N", 0.5, 0.3333, 0.3254], ["N", 0.6667, 0.6667, 0.3254], ["N", 0.8333, 1.0, 0.3254], ["N", 0.6667, 0.1667, 0.3254], ["N", 0.8333, 0.5, 0.3254], ["N", 0.0, 0.8333, 0.3254], ["N", 1.0, 0.3333, 0.3254], ["H", 0.3333, 1.0, 0.3059], ["H", 0.1667, 0.1667, 0.3059], ["H", 0.3333, 0.5, 0.3059], ["H", 0.5, 0.8333, 0.3059], ["H", 0.6667, 0.6667, 0.3059], ["H", 0.6667, 0.1667, 0.3059], ["H", 0.8333, 0.5, 0.3059], ["H", 0.0, 0.8333, 0.3059], ["H", 1.0, 0.3333, 0.3059], ["Ga", 0.0009, 0.5007, 0.0005], ["Ga", 0.1704, 0.8326, 0.9991], ["Ga", 0.0044, 0.0006, 0.0008], ["Ga", 0.1691, 0.3365, 0.0016], ["Ga", 0.3387, 0.666, 0.9973], ["Ga", 0.3376, 0.1683, 0.9999], ["Ga", 0.4982, 0.4982, 0.9983], ["Ga", 0.6723, 0.8379, 0.9999], ["Ga", 0.5026, 0.0, 0.9993], ["Ga", 0.6694, 0.335, 0.9999], ["Ga", 0.8348, 0.6642, 0.0004], ["Ga", 0.8387, 0.1709, 0.0025], ["N", 0.1721, 0.6661, 0.011], ["N", 0.3381, 0.0015, 0.0122], ["N", 0.1697, 0.1678, 0.0122], ["N", 0.3381, 0.5033, 0.0125], ["N", 0.5027, 0.8332, 0.0114], ["N", 0.5022, 0.3352, 0.012], ["N", 0.666, 0.6661, 0.011], ["N", 0.839, 0.0026, 0.0131], ["N", 0.6674, 0.1681, 0.0124], ["N", 0.8338, 0.4998, 0.013], ["N", 0.0017, 0.8316, 0.0125], ["N", 0.0032, 0.3375, 0.0134], ["Ga", 0.1682, 0.6669, 0.0487], ["Ga", 0.3342, 0.0002, 0.0492], ["Ga", 0.1672, 0.1667, 0.0496], ["Ga", 0.335, 0.5016, 0.0493], ["Ga", 0.4998, 0.8328, 0.0489], ["Ga", 0.5003, 0.3339, 0.0492], ["Ga", 0.666, 0.6661, 0.0489], ["Ga", 0.8341, 0.9998, 0.05], ["Ga", 0.6658, 0.1668, 0.0495], ["Ga", 0.8332, 0.4999, 0.0498], ["Ga", 0.0005, 0.8328, 0.0495], ["Ga", 0.0007, 0.3345, 0.0502], ["N", 0.0, 0.5, 0.0619], ["N", 0.1667, 0.8333, 0.0619], ["N", 0.0, 0.0, 0.0619], ["N", 0.1667, 0.3333, 0.0619], ["N", 0.3333, 0.6667, 0.0619], ["N", 0.3333, 0.1667, 0.0619], ["N", 0.5, 0.5, 0.0619], ["N", 0.6667, 0.8333, 0.0619], ["N", 0.5, 0.0, 0.0619], ["N", 0.6667, 0.3333, 0.0619], ["N", 0.8333, 0.6667, 0.0619], ["N", 0.8333, 0.1667, 0.0619], ["Ga", 0.0, 0.5, 0.0992], ["Ga", 0.1667, 0.8333, 0.0992], ["Ga", 0.0, 0.0, 0.0992], ["Ga", 0.1667, 0.3333, 0.0992], ["Ga", 0.3333, 0.6667, 0.0992], ["Ga", 0.3333, 0.1667, 0.0992], ["Ga", 0.5, 0.5, 0.0992], ["Ga", 0.6667, 0.8333, 0.0992], ["Ga", 0.5, 0.0, 0.0992], ["Ga", 0.6667, 0.3333, 0.0992], ["Ga", 0.8333, 0.6667, 0.0992], ["Ga", 0.8333, 0.1667, 0.0992], ["N", 0.1667, 0.6667, 0.1115], ["N", 0.3333, 1.0, 0.1115], ["N", 0.1667, 0.1667, 0.1115], ["N", 0.3333, 0.5, 0.1115], ["N", 0.5, 0.8333, 0.1115], ["N", 0.5, 0.3333, 0.1115], ["N", 0.6667, 0.6667, 0.1115], ["N", 0.8333, 1.0, 0.1115], ["N", 0.6667, 0.1667, 0.1115], ["N", 0.8333, 0.5, 0.1115], ["N", 0.0, 0.8333, 0.1115], ["N", 1.0, 0.3333, 0.1115], ["Ga", 0.1667, 0.6667, 0.1489], ["Ga", 0.3333, 1.0, 0.1489], ["Ga", 0.1667, 0.1667, 0.1489], ["Ga", 0.3333, 0.5, 0.1489], ["Ga", 0.5, 0.8333, 0.1489], ["Ga", 0.5, 0.3333, 0.1489], ["Ga", 0.6667, 0.6667, 0.1489], ["Ga", 0.8333, 1.0, 0.1489], ["Ga", 0.6667, 0.1667, 0.1489], ["Ga", 0.8333, 0.5, 0.1489], ["Ga", 0.0, 0.8333, 0.1489], ["Ga", 1.0, 0.3333, 0.1489], ["N", 0.0, 0.5, 0.1611], ["N", 0.1667, 0.8333, 0.1611], ["N", 0.0, 0.0, 0.1611], ["N", 0.1667, 0.3333, 0.1611], ["N", 0.3333, 0.6667, 0.1611], ["N", 0.3333, 0.1667, 0.1611], ["N", 0.5, 0.5, 0.1611], ["N", 0.6667, 0.8333, 0.1611], ["N", 0.5, 0.0, 0.1611], ["N", 0.6667, 0.3333, 0.1611], ["N", 0.8333, 0.6667, 0.1611], ["N", 0.8333, 0.1667, 0.1611], ["Ga", 0.0, 0.5, 0.1985], ["Ga", 0.1667, 0.8333, 0.1985], ["Ga", 0.0, 0.0, 0.1985], ["Ga", 0.1667, 0.3333, 0.1985], ["Ga", 0.3333, 0.6667, 0.1985], ["Ga", 0.3333, 0.1667, 0.1985], ["Ga", 0.5, 0.5, 0.1985], ["Ga", 0.6667, 0.8333, 0.1985], ["Ga", 0.5, 0.0, 0.1985], ["Ga", 0.6667, 0.3333, 0.1985], ["Ga", 0.8333, 0.6667, 0.1985], ["Ga", 0.8333, 0.1667, 0.1985], ["N", 0.1667, 0.6667, 0.2107], ["N", 0.3333, 1.0, 0.2107], ["N", 0.1667, 0.1667, 0.2107], ["N", 0.3333, 0.5, 0.2107], ["N", 0.5, 0.8333, 0.2107], ["N", 0.5, 0.3333, 0.2107], ["N", 0.6667, 0.6667, 0.2107], ["N", 0.8333, 1.0, 0.2107], ["N", 0.6667, 0.1667, 0.2107], ["N", 0.8333, 0.5, 0.2107], ["N", 0.0, 0.8333, 0.2107], ["N", 1.0, 0.3333, 0.2107], ["H", 0.3333, 1.0, 0.2302], ["H", 0.1667, 0.1667, 0.2302], ["H", 0.3333, 0.5, 0.2302], ["H", 0.5, 0.8333, 0.2302], ["H", 0.6667, 0.6667, 0.2302], ["H", 0.6667, 0.1667, 0.2302], ["H", 0.8333, 0.5, 0.2302], ["H", 0.0, 0.8333, 0.2302], ["H", 1.0, 0.3333, 0.2302], ["O", 0.1775, 0.3652, 0.9676], ["Ga", 0.4299, 0.759, 0.9326], ["O", 0.9807, 0.7523, 0.826], ["O", 0.6256, 0.9708, 0.6103], ["O", 0.2027, 0.3407, 0.5707], ["O", 0.5908, 0.5549, 0.7494], ["O", 0.5373, 0.734, 0.8197], ["O", 0.7175, 0.8735, 0.9651], ["O", 0.076, 0.2081, 0.8398], ["O", 0.1678, 0.9805, 0.9164], ["O", 0.397, 0.9345, 0.709], ["O", 0.3589, 0.5931, 0.9155], ["Nb", 0.3463, 0.0038, 0.9037], ["Nb", 0.9274, 0.262, 0.9068], ["O", 0.8816, 0.0754, 0.9232], ["O", 0.8353, 0.9643, 0.8203], ["O", 0.6662, 0.3573, 0.9645], ["O", 0.2062, 0.6656, 0.7341], ["Ga", 0.7101, 0.8169, 0.8035], ["Ga", 0.7888, 0.5146, 0.6376], ["O", 0.8295, 0.1846, 0.6237], ["Nb", 0.8343, 0.0404, 0.5994], ["O", 0.575, 0.0365, 0.6615], ["Nb", 0.1131, 0.6515, 0.5984], ["O", 0.5401, 0.9962, 0.9645], ["O", 0.4658, 0.1718, 0.9195], ["Nb", 0.0636, 0.644, 0.8154], ["Nb", 0.4985, 0.6616, 0.8521], ["Ga", 0.7849, 0.5003, 0.5871], ["O", 0.0268, 0.7713, 0.6167], ["O", 0.6922, 0.5495, 0.612], ["O", 0.6522, 0.7928, 0.8734], ["Ga", 0.9715, 0.84, 0.5883], ["O", 0.2519, 0.9283, 0.6592], ["O", 0.334, 0.6766, 0.5712], ["O", 0.6489, 0.8312, 0.5711], ["O", 0.917, 0.5179, 0.6126], ["O", 0.8398, 0.1797, 0.9677], ["O", 0.163, 0.825, 0.8793], ["Nb", 0.3941, 0.917, 0.6743], ["O", 0.361, 0.7383, 0.6797], ["O", 0.1889, 0.5442, 0.6108], ["O", 0.3641, 0.6524, 0.9622], ["O", 0.872, 0.6539, 0.873], ["Ga", 0.6524, 0.6823, 0.5948], ["O", 0.6169, 0.8745, 0.9205], ["O", 0.3128, 0.1415, 0.5714], ["O", 0.3081, 0.3502, 0.6133], ["O", 0.8961, 0.4104, 0.9178], ["O", 0.8412, 0.0928, 0.8767], ["Ga", 0.9233, 0.0405, 0.8492], ["Ga", 0.3097, 0.8421, 0.8573], ["O", 0.7198, 0.1642, 0.9194], ["Nb", 0.6181, 0.7176, 0.7343], ["O", 0.9441, 0.9301, 0.875], ["O", 0.84, 0.1345, 0.5702], ["Ga", 0.1833, 0.9996, 0.9526], ["Nb", 0.9962, 0.7994, 0.8942], ["O", 0.1881, 0.851, 0.965], ["O", 0.7209, 0.8051, 0.7675], ["O", 0.3286, 0.4749, 0.8537], ["Nb", 0.33, 0.5005, 0.5963], ["Nb", 0.0744, 0.7322, 0.7466], ["O", 0.0275, 0.5522, 0.569], ["Nb", 0.7975, 0.6103, 0.8387], ["O", 0.3381, 0.1654, 0.9643], ["Nb", 0.2906, 0.4446, 0.9391], ["O", 0.8367, 0.674, 0.5701], ["Ga", 0.4912, 0.828, 0.5891], ["Ga", 0.1111, 0.9201, 0.6395], ["O", 0.5324, 0.8358, 0.7398], ["Nb", 0.5101, 0.3369, 0.9406], ["Nb", 0.9003, 0.7603, 0.6887], ["O", 0.0152, 0.1318, 0.6112], ["O", 0.488, 0.6707, 0.6102], ["O", 0.8785, 0.6468, 0.751], ["O", 0.8496, 0.8222, 0.9175], ["O", 0.0996, 0.4898, 0.8243], ["O", 0.8503, 0.4887, 0.8269], ["O", 0.9729, 0.6801, 0.9216], ["O", 0.9885, 0.902, 0.665], ["O", 0.3884, 0.7367, 0.8634], ["O", 0.8225, 0.6057, 0.6679], ["Nb", 0.7057, 0.0501, 0.9463], ["O", 0.4678, 0.4631, 0.9627], ["O", 0.158, 0.9048, 0.7541], ["Nb", 0.7772, 0.9224, 0.8976], ["O", 0.6951, 0.3414, 0.5703], ["O", 0.9639, 0.5074, 0.9662], ["O", 0.4494, 0.6209, 0.7145], ["O", 0.3659, 0.8698, 0.9192], ["O", 0.4121, 0.02, 0.8702], ["O", 0.7616, 0.7749, 0.7088], ["Nb", 0.6551, 0.1501, 0.6319], ["Nb", 0.1356, 0.3894, 0.8488], ["O", 0.666, 0.4657, 0.9232], ["O", 0.8191, 0.8496, 0.606], ["O", 0.5009, 0.5333, 0.5726], ["O", 0.103, 0.3379, 0.9205], ["O", 0.0148, 0.9832, 0.9649], ["O", 0.2368, 0.7831, 0.8258], ["O", 0.2055, 0.0438, 0.6134], ["O", 0.1485, 0.8341, 0.5724], ["O", 0.016, 0.3685, 0.8751], ["O", 0.0143, 0.0034, 0.5706], ["Ga", 0.1791, 0.1805, 0.593], ["O", 0.0324, 0.7519, 0.708], ["Nb", 0.8521, 0.5132, 0.9411], ["Nb", 0.3758, 0.7453, 0.7183], ["Nb", 0.3415, 0.0069, 0.5929], ["O", 0.6981, 0.3257, 0.6434], ["O", 0.0751, 0.6483, 0.7807], ["O", 0.3582, 0.34, 0.9222], ["O", 0.6135, 0.5653, 0.8486], ["Ga", 0.7461, 0.6397, 0.7708], ["O", 0.4577, 0.9696, 0.5692], ["Ga", 0.8483, 0.831, 0.9528], ["O", 0.4964, 0.127, 0.6121], ["O", 0.2969, 0.8315, 0.6092], ["O", 0.7354, 0.6555, 0.8046], ["O", 0.8263, 0.6639, 0.9646]]}, "structure_after_r2scan": {"lattice_angstrom": [[9.567, 5.524, 0.0], [-9.567, 5.524, 0.0], [0.0, 0.0, 52.339]], "sites_fractional": [["Ga", 0.0018, 0.5045, 0.5349], ["Ga", 0.1629, 0.8323, 0.5366], ["Ga", 0.9977, 1.0, 0.5354], ["Ga", 0.1686, 0.3354, 0.5364], ["Ga", 0.3335, 0.669, 0.5356], ["Ga", 0.3294, 0.1663, 0.5366], ["Ga", 0.4985, 0.5031, 0.5377], ["Ga", 0.6658, 0.8339, 0.5354], ["Ga", 0.4955, 0.9982, 0.5347], ["Ga", 0.667, 0.3328, 0.5364], ["Ga", 0.8322, 0.6671, 0.5342], ["Ga", 0.832, 0.1643, 0.5361], ["N", 0.1685, 0.6706, 0.5233], ["N", 0.3288, 0.0001, 0.5238], ["N", 0.1648, 0.1676, 0.5239], ["N", 0.3333, 0.502, 0.5238], ["N", 0.4998, 0.8342, 0.5232], ["N", 0.4981, 0.3344, 0.5252], ["N", 0.6649, 0.6662, 0.5237], ["N", 0.8321, 0.9991, 0.5231], ["N", 0.6651, 0.1649, 0.5242], ["N", 0.8333, 0.5006, 0.5233], ["N", 0.9992, 0.8336, 0.5234], ["N", 0.9998, 0.3346, 0.5249], ["Ga", 0.1675, 0.6679, 0.4863], ["Ga", 0.3322, 1.0, 0.4865], ["Ga", 0.1667, 0.167, 0.4866], ["Ga", 0.3337, 0.5004, 0.4867], ["Ga", 0.5, 0.8332, 0.4862], ["Ga", 0.4996, 0.3338, 0.4873], ["Ga", 0.6658, 0.6663, 0.4865], ["Ga", 0.8331, 0.9997, 0.4862], ["Ga", 0.6667, 0.1665, 0.4866], ["Ga", 0.8333, 0.5, 0.4862], ["Ga", 0.0004, 0.8336, 0.4863], ["Ga", 0.0003, 0.3334, 0.4869], ["N", 0.0, 0.5, 0.4742], ["N", 0.1667, 0.8333, 0.4742], ["N", 0.0, 0.0, 0.4742], ["N", 0.1667, 0.3333, 0.4742], ["N", 0.3333, 0.6667, 0.4742], ["N", 0.3333, 0.1667, 0.4742], ["N", 0.5, 0.5, 0.4742], ["N", 0.6667, 0.8333, 0.4742], ["N", 0.5, 0.0, 0.4742], ["N", 0.6667, 0.3333, 0.4742], ["N", 0.8333, 0.6667, 0.4742], ["N", 0.8333, 0.1667, 0.4742], ["Ga", 0.0, 0.5, 0.4368], ["Ga", 0.1667, 0.8333, 0.4368], ["Ga", 0.0, 0.0, 0.4368], ["Ga", 0.1667, 0.3333, 0.4368], ["Ga", 0.3333, 0.6667, 0.4368], ["Ga", 0.3333, 0.1667, 0.4368], ["Ga", 0.5, 0.5, 0.4368], ["Ga", 0.6667, 0.8333, 0.4368], ["Ga", 0.5, 0.0, 0.4368], ["Ga", 0.6667, 0.3333, 0.4368], ["Ga", 0.8333, 0.6667, 0.4368], ["Ga", 0.8333, 0.1667, 0.4368], ["N", 0.1667, 0.6667, 0.4246], ["N", 0.3333, 1.0, 0.4246], ["N", 0.1667, 0.1667, 0.4246], ["N", 0.3333, 0.5, 0.4246], ["N", 0.5, 0.8333, 0.4246], ["N", 0.5, 0.3333, 0.4246], ["N", 0.6667, 0.6667, 0.4246], ["N", 0.8333, 1.0, 0.4246], ["N", 0.6667, 0.1667, 0.4246], ["N", 0.8333, 0.5, 0.4246], ["N", 0.0, 0.8333, 0.4246], ["N", 1.0, 0.3333, 0.4246], ["Ga", 0.1667, 0.6667, 0.3872], ["Ga", 0.3333, 1.0, 0.3872], ["Ga", 0.1667, 0.1667, 0.3872], ["Ga", 0.3333, 0.5, 0.3872], ["Ga", 0.5, 0.8333, 0.3872], ["Ga", 0.5, 0.3333, 0.3872], ["Ga", 0.6667, 0.6667, 0.3872], ["Ga", 0.8333, 1.0, 0.3872], ["Ga", 0.6667, 0.1667, 0.3872], ["Ga", 0.8333, 0.5, 0.3872], ["Ga", 0.0, 0.8333, 0.3872], ["Ga", 1.0, 0.3333, 0.3872], ["N", 0.0, 0.5, 0.375], ["N", 0.1667, 0.8333, 0.375], ["N", 0.0, 0.0, 0.375], ["N", 0.1667, 0.3333, 0.375], ["N", 0.3333, 0.6667, 0.375], ["N", 0.3333, 0.1667, 0.375], ["N", 0.5, 0.5, 0.375], ["N", 0.6667, 0.8333, 0.375], ["N", 0.5, 0.0, 0.375], ["N", 0.6667, 0.3333, 0.375], ["N", 0.8333, 0.6667, 0.375], ["N", 0.8333, 0.1667, 0.375], ["Ga", 0.0, 0.5, 0.3376], ["Ga", 0.1667, 0.8333, 0.3376], ["Ga", 0.0, 0.0, 0.3376], ["Ga", 0.1667, 0.3333, 0.3376], ["Ga", 0.3333, 0.6667, 0.3376], ["Ga", 0.3333, 0.1667, 0.3376], ["Ga", 0.5, 0.5, 0.3376], ["Ga", 0.6667, 0.8333, 0.3376], ["Ga", 0.5, 0.0, 0.3376], ["Ga", 0.6667, 0.3333, 0.3376], ["Ga", 0.8333, 0.6667, 0.3376], ["Ga", 0.8333, 0.1667, 0.3376], ["N", 0.1667, 0.6667, 0.3254], ["N", 0.3333, 1.0, 0.3254], ["N", 0.1667, 0.1667, 0.3254], ["N", 0.3333, 0.5, 0.3254], ["N", 0.5, 0.8333, 0.3254], ["N", 0.5, 0.3333, 0.3254], ["N", 0.6667, 0.6667, 0.3254], ["N", 0.8333, 1.0, 0.3254], ["N", 0.6667, 0.1667, 0.3254], ["N", 0.8333, 0.5, 0.3254], ["N", 0.0, 0.8333, 0.3254], ["N", 1.0, 0.3333, 0.3254], ["H", 0.3333, 1.0, 0.3059], ["H", 0.1667, 0.1667, 0.3059], ["H", 0.3333, 0.5, 0.3059], ["H", 0.5, 0.8333, 0.3059], ["H", 0.6667, 0.6667, 0.3059], ["H", 0.6667, 0.1667, 0.3059], ["H", 0.8333, 0.5, 0.3059], ["H", 0.0, 0.8333, 0.3059], ["H", 1.0, 0.3333, 0.3059], ["Ga", 0.9991, 0.4991, 0.0006], ["Ga", 0.1686, 0.8309, 0.9993], ["Ga", 0.0025, 0.9986, 0.0007], ["Ga", 0.1672, 0.3347, 0.002], ["Ga", 0.3372, 0.6641, 0.9976], ["Ga", 0.336, 0.1659, 1.0], ["Ga", 0.4961, 0.4958, 0.9984], ["Ga", 0.6707, 0.8355, 0.0002], ["Ga", 0.5012, 0.998, 0.9998], ["Ga", 0.6673, 0.3332, 0.0001], ["Ga", 0.8333, 0.6624, 0.0005], ["Ga", 0.8365, 0.1686, 0.0023], ["N", 0.1706, 0.6644, 0.0111], ["N", 0.3366, 0.9997, 0.0123], ["N", 0.1683, 0.166, 0.0121], ["N", 0.3366, 0.5013, 0.0126], ["N", 0.5015, 0.8311, 0.0116], ["N", 0.5005, 0.3333, 0.012], ["N", 0.6643, 0.6638, 0.0111], ["N", 0.8377, 0.001, 0.013], ["N", 0.6662, 0.1667, 0.0124], ["N", 0.832, 0.4981, 0.0131], ["N", 0.0, 0.83, 0.0126], ["N", 0.0009, 0.3354, 0.0133], ["Ga", 0.168, 0.6667, 0.0488], ["Ga", 0.334, 1.0, 0.0493], ["Ga", 0.167, 0.1663, 0.0496], ["Ga", 0.3348, 0.5014, 0.0494], ["Ga", 0.4997, 0.8326, 0.0491], ["Ga", 0.5, 0.3337, 0.0493], ["Ga", 0.6658, 0.6658, 0.049], ["Ga", 0.8341, 0.9998, 0.0499], ["Ga", 0.6658, 0.1667, 0.0496], ["Ga", 0.8329, 0.4998, 0.0499], ["Ga", 0.0001, 0.8326, 0.0495], ["Ga", 0.0002, 0.3342, 0.0502], ["N", 0.0, 0.5, 0.0619], ["N", 0.1667, 0.8333, 0.0619], ["N", 0.0, 0.0, 0.0619], ["N", 0.1667, 0.3333, 0.0619], ["N", 0.3333, 0.6667, 0.0619], ["N", 0.3333, 0.1667, 0.0619], ["N", 0.5, 0.5, 0.0619], ["N", 0.6667, 0.8333, 0.0619], ["N", 0.5, 0.0, 0.0619], ["N", 0.6667, 0.3333, 0.0619], ["N", 0.8333, 0.6667, 0.0619], ["N", 0.8333, 0.1667, 0.0619], ["Ga", 0.0, 0.5, 0.0992], ["Ga", 0.1667, 0.8333, 0.0992], ["Ga", 0.0, 0.0, 0.0992], ["Ga", 0.1667, 0.3333, 0.0992], ["Ga", 0.3333, 0.6667, 0.0992], ["Ga", 0.3333, 0.1667, 0.0992], ["Ga", 0.5, 0.5, 0.0992], ["Ga", 0.6667, 0.8333, 0.0992], ["Ga", 0.5, 0.0, 0.0992], ["Ga", 0.6667, 0.3333, 0.0992], ["Ga", 0.8333, 0.6667, 0.0992], ["Ga", 0.8333, 0.1667, 0.0992], ["N", 0.1667, 0.6667, 0.1115], ["N", 0.3333, 1.0, 0.1115], ["N", 0.1667, 0.1667, 0.1115], ["N", 0.3333, 0.5, 0.1115], ["N", 0.5, 0.8333, 0.1115], ["N", 0.5, 0.3333, 0.1115], ["N", 0.6667, 0.6667, 0.1115], ["N", 0.8333, 1.0, 0.1115], ["N", 0.6667, 0.1667, 0.1115], ["N", 0.8333, 0.5, 0.1115], ["N", 0.0, 0.8333, 0.1115], ["N", 1.0, 0.3333, 0.1115], ["Ga", 0.1667, 0.6667, 0.1489], ["Ga", 0.3333, 1.0, 0.1489], ["Ga", 0.1667, 0.1667, 0.1489], ["Ga", 0.3333, 0.5, 0.1489], ["Ga", 0.5, 0.8333, 0.1489], ["Ga", 0.5, 0.3333, 0.1489], ["Ga", 0.6667, 0.6667, 0.1489], ["Ga", 0.8333, 1.0, 0.1489], ["Ga", 0.6667, 0.1667, 0.1489], ["Ga", 0.8333, 0.5, 0.1489], ["Ga", 0.0, 0.8333, 0.1489], ["Ga", 1.0, 0.3333, 0.1489], ["N", 0.0, 0.5, 0.1611], ["N", 0.1667, 0.8333, 0.1611], ["N", 0.0, 0.0, 0.1611], ["N", 0.1667, 0.3333, 0.1611], ["N", 0.3333, 0.6667, 0.1611], ["N", 0.3333, 0.1667, 0.1611], ["N", 0.5, 0.5, 0.1611], ["N", 0.6667, 0.8333, 0.1611], ["N", 0.5, 0.0, 0.1611], ["N", 0.6667, 0.3333, 0.1611], ["N", 0.8333, 0.6667, 0.1611], ["N", 0.8333, 0.1667, 0.1611], ["Ga", 0.0, 0.5, 0.1985], ["Ga", 0.1667, 0.8333, 0.1985], ["Ga", 0.0, 0.0, 0.1985], ["Ga", 0.1667, 0.3333, 0.1985], ["Ga", 0.3333, 0.6667, 0.1985], ["Ga", 0.3333, 0.1667, 0.1985], ["Ga", 0.5, 0.5, 0.1985], ["Ga", 0.6667, 0.8333, 0.1985], ["Ga", 0.5, 0.0, 0.1985], ["Ga", 0.6667, 0.3333, 0.1985], ["Ga", 0.8333, 0.6667, 0.1985], ["Ga", 0.8333, 0.1667, 0.1985], ["N", 0.1667, 0.6667, 0.2107], ["N", 0.3333, 1.0, 0.2107], ["N", 0.1667, 0.1667, 0.2107], ["N", 0.3333, 0.5, 0.2107], ["N", 0.5, 0.8333, 0.2107], ["N", 0.5, 0.3333, 0.2107], ["N", 0.6667, 0.6667, 0.2107], ["N", 0.8333, 1.0, 0.2107], ["N", 0.6667, 0.1667, 0.2107], ["N", 0.8333, 0.5, 0.2107], ["N", 0.0, 0.8333, 0.2107], ["N", 1.0, 0.3333, 0.2107], ["H", 0.3333, 1.0, 0.2302], ["H", 0.1667, 0.1667, 0.2302], ["H", 0.3333, 0.5, 0.2302], ["H", 0.5, 0.8333, 0.2302], ["H", 0.6667, 0.6667, 0.2302], ["H", 0.6667, 0.1667, 0.2302], ["H", 0.8333, 0.5, 0.2302], ["H", 0.0, 0.8333, 0.2302], ["H", 1.0, 0.3333, 0.2302], ["O", 0.1714, 0.362, 0.9679], ["Ga", 0.4212, 0.7516, 0.9325], ["O", 0.9631, 0.7329, 0.8257], ["O", 0.6247, 0.9668, 0.6093], ["O", 0.2037, 0.3432, 0.5712], ["O", 0.5617, 0.5343, 0.7488], ["O", 0.5247, 0.7152, 0.8196], ["O", 0.7148, 0.8685, 0.9653], ["O", 0.0665, 0.1898, 0.8395], ["O", 0.161, 0.9712, 0.9164], ["O", 0.3964, 0.9357, 0.7098], ["O", 0.3461, 0.5844, 0.9158], ["Nb", 0.339, 0.9964, 0.9029], ["Nb", 0.9208, 0.2498, 0.9071], ["O", 0.8747, 0.0643, 0.9232], ["O", 0.8228, 0.936, 0.821], ["O", 0.6608, 0.3509, 0.9646], ["O", 0.1924, 0.6654, 0.7348], ["Ga", 0.6969, 0.7918, 0.8036], ["Ga", 0.7757, 0.5001, 0.6378], ["O", 0.8296, 0.1676, 0.6252], ["Nb", 0.8382, 0.0355, 0.5983], ["O", 0.5682, 0.0232, 0.6615], ["Nb", 0.1043, 0.6474, 0.5991], ["O", 0.5344, 0.9899, 0.9649], ["O", 0.4584, 0.1644, 0.919], ["Nb", 0.0464, 0.6224, 0.8155], ["Nb", 0.4866, 0.6475, 0.8524], ["Ga", 0.7814, 0.4951, 0.5872], ["O", 0.021, 0.7677, 0.6172], ["O", 0.6845, 0.5396, 0.6121], ["O", 0.6409, 0.7782, 0.8739], ["Ga", 0.967, 0.835, 0.5883], ["O", 0.243, 0.929, 0.661], ["O", 0.3366, 0.6755, 0.5711], ["O", 0.6539, 0.8324, 0.5707], ["O", 0.9118, 0.5134, 0.6134], ["O", 0.8332, 0.1719, 0.9674], ["O", 0.1561, 0.8149, 0.8795], ["Nb", 0.3859, 0.9146, 0.6748], ["O", 0.342, 0.733, 0.6805], ["O", 0.1869, 0.5454, 0.6109], ["O", 0.3603, 0.6479, 0.9625], ["O", 0.8643, 0.6414, 0.8731], ["Ga", 0.6517, 0.6767, 0.5947], ["O", 0.6092, 0.8634, 0.9209], ["O", 0.3054, 0.1385, 0.5721], ["O", 0.309, 0.3537, 0.6141], ["O", 0.8866, 0.3963, 0.9188], ["O", 0.8325, 0.077, 0.8764], ["Ga", 0.9147, 0.0227, 0.849], ["Ga", 0.2988, 0.8306, 0.8569], ["O", 0.7109, 0.1501, 0.9191], ["Nb", 0.5979, 0.7013, 0.7345], ["O", 0.9374, 0.9173, 0.8752], ["O", 0.8397, 0.1374, 0.5705], ["Ga", 0.1795, 0.9945, 0.9523], ["Nb", 0.9882, 0.7877, 0.8943], ["O", 0.1826, 0.8459, 0.9652], ["O", 0.7039, 0.781, 0.7675], ["O", 0.3174, 0.4603, 0.854], ["Nb", 0.3282, 0.5023, 0.5965], ["Nb", 0.0394, 0.7044, 0.7471], ["O", 0.0218, 0.5486, 0.5695], ["Nb", 0.7846, 0.5916, 0.8392], ["O", 0.3353, 0.1599, 0.9644], ["Nb", 0.2864, 0.4394, 0.9399], ["O", 0.83, 0.6683, 0.5705], ["Ga", 0.496, 0.8268, 0.5876], ["Ga", 0.1033, 0.9167, 0.6401], ["O", 0.518, 0.8247, 0.7413], ["Nb", 0.5028, 0.3285, 0.9403], ["Nb", 0.8817, 0.7479, 0.6882], ["O", 0.0192, 0.1306, 0.6107], ["O", 0.4886, 0.6701, 0.61], ["O", 0.8436, 0.5972, 0.751], ["O", 0.8428, 0.8124, 0.9175], ["O", 0.0866, 0.471, 0.8242], ["O", 0.8401, 0.4695, 0.8284], ["O", 0.9655, 0.6691, 0.9218], ["O", 0.9761, 0.8921, 0.6653], ["O", 0.38, 0.7269, 0.8631], ["O", 0.8054, 0.5922, 0.6678], ["Nb", 0.6978, 0.0398, 0.9465], ["O", 0.4619, 0.4565, 0.9629], ["O", 0.099, 0.8722, 0.7564], ["Nb", 0.7669, 0.91, 0.8975], ["O", 0.6908, 0.3366, 0.5705], ["O", 0.9584, 0.5013, 0.9666], ["O", 0.4295, 0.6141, 0.7146], ["O", 0.3621, 0.8665, 0.9192], ["O", 0.4031, 0.0094, 0.8693], ["O", 0.7431, 0.7585, 0.7091], ["Nb", 0.654, 0.1353, 0.6319], ["Nb", 0.1251, 0.3713, 0.8482], ["O", 0.6601, 0.4585, 0.9233], ["O", 0.8151, 0.8433, 0.6069], ["O", 0.5009, 0.5324, 0.5727], ["O", 0.0943, 0.3273, 0.921], ["O", 0.0111, 0.978, 0.9648], ["O", 0.2185, 0.7632, 0.8261], ["O", 0.2028, 0.0411, 0.6143], ["O", 0.1407, 0.8299, 0.5727], ["O", 0.0107, 0.3534, 0.8751], ["O", 0.9926, 0.9915, 0.5706], ["Ga", 0.1879, 0.1864, 0.5944], ["O", 0.0066, 0.7335, 0.7086], ["Nb", 0.8446, 0.5029, 0.9414], ["Nb", 0.3621, 0.7435, 0.7193], ["Nb", 0.3361, 0.0005, 0.5937], ["O", 0.6965, 0.3122, 0.6429], ["O", 0.0542, 0.6248, 0.7808], ["O", 0.3508, 0.3323, 0.9226], ["O", 0.6045, 0.5533, 0.8496], ["Ga", 0.7171, 0.607, 0.7703], ["O", 0.452, 0.9643, 0.5694], ["Ga", 0.8449, 0.8254, 0.9526], ["O", 0.49, 0.1141, 0.6131], ["O", 0.2855, 0.8274, 0.6104], ["O", 0.7153, 0.6263, 0.8043], ["O", 0.8223, 0.6587, 0.9647]]}, "definitions": "The barrier for holes is the channel's valence edge less the insulator's, and that for electrons is the insulator's conduction edge less the channel's. By our own rule, the glass's valence edge passes over one filled level for every 20 anions, which in oxides usually puts it 0.2 to 0.7 eV under the highest, and with nitrogen can put it further. Its conduction edge passes over up to as many empty levels that are spread over fewer than ten atoms.", "run_times": ["r²SCAN and HSE06 on the channel's crystal (4 atoms): 11 s on 16 vCPUs (Intel Xeon).", "melt, quench and vibrations of the glass with PET-MAD, 6 runs (105 atoms): 1,709 to 2,204 s each on 4 vCPUs (AMD EPYC, Intel Xeon).", "r²SCAN relaxation of the glass in the DFT code, 6 runs (105 atoms): 209 to 713 s each on 16 vCPUs (AMD EPYC).", "levels of the glass in the DFT code, once with HSE06 and twice with dielectric-dependent PBE0, 6 runs (105 atoms): 362 to 730 s each on 16 vCPUs (AMD EPYC, Intel Xeon).", "melt and quench of the insulator on the channel with PET-MAD, 10 runs (289 atoms): 791 to 2,173 s each on 16 vCPUs (AMD EPYC, Intel Xeon).", "r²SCAN relaxation of the stack in the DFT code, 10 runs (379 atoms): 375 to 1,860 s each on 16 vCPUs (AMD EPYC, Intel Xeon)."]}